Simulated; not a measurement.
{"formula": "CaHfRu6B4", "space_group": "Pmmm", "property": "optical response and colour of a metal", "method": {"name": "r²SCAN", "program": "dft", "known_error": "In our tests on 21 metals, its reflectance near 633 nm missed the measured one by 4 percentage points in the median, but by 19 to 28 in copper, TiN and AuAl₂, and in an earlier test by 38 in VN."}, "notes": ["The spectrum is that of independent particles, without local fields or spin–orbit coupling. The free electrons' damping isn't calculated, but taken as 0.1 eV. The transitions between bands are smeared by 0.1 eV, and their lifetimes, which would smooth peaks and dips, are left out.", "A reflectance is a flat surface's at normal incidence, and the colour is that of its mirror reflection in daylight. They and ε are means over polarisations. The film is free-standing and has that mean ε, and the sunlight is AM1.5G. The sphere is far smaller than the wavelength, and a value for a range is a mean over photon energy. The dip is the lowest clear local minimum from 390 to 750 nm, and its place is only rough.", "The lowest plasmon is taken as the first energy at which ε₁ rises through zero with an ε₂ under 2, or under 5 if that zero is sharp. The strongest peak of energy loss can lie far higher. Over 8 eV ε₁ often grazes zero, so the plasmon can be many eV wide, and another zero could have counted. Its energy hasn't been tested against measurement."], "values": {"unscreened_plasma_energy_of_free_electrons_eV": 4.05, "least_unscreened_plasma_energy_over_polarisations_eV": 2.92, "polarisation_of_plasmon_and_onset": "along a", "lowest_plasmon_eV": 10.4, "interband_onset_eV": null, "reflectance_percent": {"450 nm": 44, "550 nm": 44, "633 nm": 53, "650 nm": 53}, "permittivity_at_633_nm": {"ε1": -0.64, "ε2": 13}, "dip_in_reflectance": {"wavelength_nm": 510, "reflectance_percent": 41}, "interband_ε2": {"0.5 eV": 70, "0.75 eV": 60, "1 eV": 57, "1.25 eV": 34, "1.5 eV": 18, "2 eV": 12, "3 eV": 16, "5 eV": 8.6}, "plasmonic_quality_−ε1/ε2_at_633_nm": 0.05, "colour_CIELAB": {"L*": 73, "a*": 7, "b*": 1, "C*": 7}, "sunlight_absorbed_by_an_opaque_piece_percent": 40, "daylight_through_a_10_nm_film_percent": 33, "width_of_hyperbolic_range_eV": 0.0, "absorption_of_a_small_sphere_in_water_um2_per_um3": {"400 to 700 nm": 15, "700 to 1350 nm": 5.7}, "mean_interband_ε2_from_800_to_2500_nm": 48}, "structure": {"cell": {"a": 2.975, "b": 5.509, "c": 9.392}, "sites": [["Ca", "1a", 0, 0, 0], ["Hf", "1g", 0, 0.5, 0.5], ["Ru", "1d", 0.5, 0, 0.5], ["Ru", "1f", 0.5, 0.5, 0], ["Ru", "4v", 0.5, 0.2635, 0.2652], ["B", "2q", 0, 0, 0.3286], ["B", "2r", 0, 0.5, 0.1648]], "relaxed_in": "r²SCAN", "starting_structure": "a calculated one, made by putting other elements into a structure from the Materials Project or the Crystallography Open Database and relaxing it with the learned potential PET-OMat"}, "ground_state": {"method": "r²SCAN", "program": "dft", "energy_above_hull_meV_per_atom": 65, "magnetic_order": "none"}, "notes_on_the_results": {"notes": ["The free electrons' plasma energy is 4.05 eV (5.5 along a, 3.2 along b and 2.9 along c). The plasmon is given for light polarised along a, where the crystal conducts best. That polarisation's ε₁ first rises through zero at 1.66 eV, but with an ε₂ of 8.8 that is too damped to count as a plasmon. The lowest zero that is sharp, or has little loss, is the plasmon at 10.40 eV.", "Up to 8 eV, the mean ε₂ of the transitions between bands has a local peak of 16 at 3.2 eV. For light polarised along a, the ε₂ of the transitions between bands is already over 1 at 0.3 eV, the lowest energy that is looked at, so no onset is given. A clear window, in which it stays under 1 just above the plasmon, is looked for only where the plasmon lies under 5 eV.", "At 633 nm, by axis, ε is 10 + 13i along a, −5.9 + 13i along b and −6.4 + 11i along c. Depending on the polarisation, it reflects 41% along a, 58% along b and 59% along c, a contrast of 17 points by the unrounded values.", "Between 0.5 and 5 eV, a small sphere of it in water absorbs with its most prominent peak at 2.18 eV, where its cross-section for each volume is 18 μm² per μm³ and ε is −1.5 + 9.3i for the polarisation that absorbs most. By 5 eV that cross-section has risen further, to 55. The sphere's plasmon needs ε₁ near −3.5 and a small ε₂.", "From 4.34 eV to 8 eV, the highest that is looked at, ε₁ is negative for one polarisation and positive for another, and that is the widest of several such stretches. But to count as hyperbolic it has to be larger in size than ε₂ in both, and no such range is 0.05 eV wide. Within that stretch it comes nearest at 5.00 eV, where ε is 1.4 + 9.3i along a, −1.2 + 8.6i along b and −1.4 + 8.0i along c."]}, "run_times": {"this_property": ["r²SCAN single point with independent-particle optics (12 atoms, 396 k-points, 198-point k-mesh for the optics, 163 bands, k·p interpolation between the k-points): 2.4 min on 4 vCPUs (AMD EPYC)."]}}